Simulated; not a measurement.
{"formula": "La3In7", "space_group": "Cmmm", "property": "optical response and colour of a metal", "method": {"name": "r²SCAN", "program": "dft", "known_error": "In our tests on 21 metals, its reflectance near 633 nm missed the measured one by 4 percentage points in the median, but by 19 to 28 in copper, TiN and AuAl₂, and in an earlier test by 38 in VN."}, "notes": ["The spectrum is that of independent particles, without local fields or spin–orbit coupling. The free electrons' damping isn't calculated, but taken as 0.1 eV. The transitions between bands are smeared by 0.1 eV, and their lifetimes, which would smooth peaks and dips, are left out.", "A reflectance is a flat surface's at normal incidence, and the colour is that of its mirror reflection in daylight. They and ε are means over polarisations. The film is free-standing and has that mean ε, and the sunlight is AM1.5G. The sphere is far smaller than the wavelength, and a value for a range is a mean over photon energy.", "r²SCAN misplaces the f levels of La, so the transitions from or to them are unreliable.", "The lowest plasmon is taken as the first energy at which ε₁ rises through zero with an ε₂ under 2, or under 5 if that zero is sharp. The strongest peak of energy loss can lie far higher. Over 8 eV ε₁ often grazes zero, so the plasmon can be many eV wide, and another zero could have counted. Its energy hasn't been tested against measurement."], "values": {"unscreened_plasma_energy_of_free_electrons_eV": 3.24, "least_unscreened_plasma_energy_over_polarisations_eV": 2.83, "polarisation_of_plasmon_and_onset": "along a", "lowest_plasmon_eV": 11.75, "interband_onset_eV": null, "reflectance_percent": {"450 nm": 65, "550 nm": 70, "633 nm": 70, "650 nm": 70}, "permittivity_at_633_nm": {"ε1": -15, "ε2": 23}, "interband_ε2": {"0.5 eV": 84, "0.75 eV": 75, "1 eV": 63, "1.25 eV": 49, "1.5 eV": 36, "2 eV": 22, "3 eV": 8.5, "5 eV": 7.6}, "plasmonic_quality_−ε1/ε2_at_633_nm": 0.62, "colour_CIELAB": {"L*": 87, "a*": -1, "b*": 4, "C*": 4}, "sunlight_absorbed_by_an_opaque_piece_percent": 31, "daylight_through_a_10_nm_film_percent": 21, "width_of_hyperbolic_range_eV": 0.0, "absorption_of_a_small_sphere_in_water_um2_per_um3": {"400 to 700 nm": 17, "700 to 1350 nm": 3.3}, "mean_interband_ε2_from_800_to_2500_nm": 60}, "structure": {"cell": {"a": 4.804, "b": 24.129, "c": 4.784}, "sites": [["La", "2a", 0, 0, 0], ["La", "4i", 0, 0.1938, 0], ["In", "2c", 0.5, 0, 0.5], ["In", "4i", 0, 0.4009, 0], ["In", "4j", 0, 0.0988, 0.5], ["In", "4j", 0, 0.3034, 0.5]], "relaxed_in": "r²SCAN", "starting_structure": "a calculated one from the Open Quantum Materials Database"}, "ground_state": {"method": "r²SCAN", "program": "dft", "energy_above_hull_meV_per_atom": 55, "magnetic_order": "none"}, "notes_on_the_results": {"notes": ["The free electrons' plasma energy is 3.24 eV (3.9 along a, 2.8 along b and 2.9 along c). The plasmon is given for light polarised along a, where the crystal conducts best. With the transitions between bands, the lowest plasmon lies at 11.75 eV, where that polarisation's ε₁ rises through zero and ε₂, with the free electrons' part, is 0.22.", "Up to 8 eV, the mean ε₂ of the transitions between bands has a local peak of 9.0 at 4.2 eV. For light polarised along a, the ε₂ of the transitions between bands is already over 1 at 0.3 eV, the lowest energy that is looked at, so no onset is given. A clear window, in which it stays under 1 just above the plasmon, is looked for only where the plasmon lies under 5 eV.", "The absorption of a small sphere of it in water has no strong, clear peak between 0.5 and 5 eV, but rises to 70 μm² per μm³ by 5 eV. The sphere's plasmon needs ε₁ near −3.5 and a small ε₂.", "From 0.3 eV, the lowest energy that is looked at, to 1.01 eV, ε₁ is negative for one polarisation and positive for another. But to count as hyperbolic it has to be larger in size than ε₂ in both, and no such range is 0.05 eV wide. Within that stretch it comes nearest at 0.44 eV, where ε is −73 + 97i along a, 43 + 111i along b and −21 + 97i along c."]}, "run_times": {"this_property": ["r²SCAN single point with independent-particle optics (10 atoms, 243 k-points, 175 bands, k·p interpolation between the k-points): 2.5 min on 4 vCPUs (AMD EPYC)."]}}